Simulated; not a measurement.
{"formula": "BaNb2F12", "space_group": "P1", "property": "orbital make-up of the electronic states", "method": {"name": "r²SCAN, with Löwdin's projections of the states", "program": "our DFT code", "known_error": "In our tests on 61 crystals, our DFT code and VASP agreed within 0.05 eV on a centre and 1 point on a share nine times in ten, but another choice of orbitals often changes a share by 10 to 60% of itself, and typically moves a centre by 0.1 eV, or by 0.3 for an early metal's d and 0.7 for a metal's p."}, "notes": ["Our DFT code projects the states on free atoms' orbitals, made orthogonal by Löwdin's method, and our own script averages over energy, so counts and shares are approximate.", "A shell's centre is the mean energy of the middle 80% of its filled states, over all its element's atoms, and its marks are the means around their 10% and 90% points. Its count includes its share of the bonds, so a formally empty shell has one too.", "What a shell has below the lowest energy that is counted, as in the 2s bands of N, O and F, is left out, so its count can be short.", "Energies are from the valence-band top, and states are counted down to −12 eV, or −17 for Ba 5p. A shell may have gaps between its marks, so its centre is a mean and needn't be a level. Weight in a distant band can pull a mark far out, and the centre too.", "The shares of the highest filled and the lowest empty state are means over any states that are degenerate with them. Those within 0.3 eV can differ, since a flatter band nearby can outweigh that state.", "The rest of the states lies in shells that aren't named, such as most elements' outer s, or in no orbital, as between the atoms. Most metals' empty p shells aren't projected on, so their neighbours' counts and shares take in part of that weight.", "The empty d shell of Ba is projected on for the shares, and not for the counts.", "The d shell of Ba is wide enough to take in part of the neighbours' states, so its weight in the filled states can be too high.", "These states are calculated without spin–orbit coupling, which would split Ba 5p.", "The remaining notes are on the crystal's structure and ground state.", "The gap of a halide in r²SCAN is typically 25 to 35% too narrow, by our tests."], "caution": "The crystal's structure or ground state is in some doubt; see the notes after the results.", "structure": {"cell": {"a": 5.683, "b": 5.68, "c": 8.769, "alpha": 79.09, "beta": 85.63, "gamma": 62.79}, "sites": [["Ba", "1a", 0, 0, 0], ["Nb", "1a", 0.3573, 0.2681, 0.2209], ["Nb", "1a", 0.3333, 0.4605, 0.6364], ["F", "1a", 0.0032, 0.7093, 0.5547], ["F", "1a", 0.124, 0.1261, 0.2978], ["F", "1a", 0.2249, 0.6231, 0.261], ["F", "1a", 0.6496, 0.1953, 0.751], ["F", "1a", 0.4478, 1.0128, 0.0743], ["F", "1a", 0.279, 0.6889, 0.7812], ["F", "1a", 0.3731, 0.2385, 0.4745], ["F", "1a", 0.547, 0.4095, 0.0618], ["F", "1a", 0.5361, 0.5908, 0.5058], ["F", "1a", 0.7065, 0.0223, 0.2833], ["F", "1a", 1.1684, 0.2578, 0.7583], ["F", "1a", 1.0705, 0.4709, 0.0599]], "relaxed_in": "r²SCAN", "starting_structure": "a calculated one from the Open Quantum Materials Database"}, "values": {"filled_shells": {"Ba 5p": {"electrons_per_atom": 6.0, "centre_eV": -8.32, "lower_mark_eV": -8.4, "upper_mark_eV": -7.2}, "Nb 4d": {"electrons_per_atom": 2.1, "centre_eV": -3.24, "lower_mark_eV": -4.0, "upper_mark_eV": -2.5}, "F 2p": {"electrons_per_atom": 5.5, "centre_eV": -1.63, "lower_mark_eV": -3.5, "upper_mark_eV": -0.4}}, "shares_within_0.3_eV_of_the_valence_band_top_percent": {"F 2p": 99, "the rest": 1}, "shares_within_0.3_eV_of_the_conduction_band_bottom_percent": {"Nb 4d": 73, "F 2p": 22, "Ba 5d": 1, "the rest": 5}, "shares_of_the_highest_filled_state_percent": {"F 2p": 99, "the rest": 1}, "shares_of_the_lowest_empty_state_percent": {"Nb 4d": 72, "F 2p": 21, "Ba 5d": 1, "the rest": 6}}, "ground_state": {"method": "r²SCAN", "program": "our DFT code", "energy_above_hull_meV_per_atom": 26, "magnetic_order": "none"}, "notes_on_the_results": {"notes": ["The highest energy at which Ba 5p holds most of the states is −8.20 eV, and the next band begins 3.75 eV above that.", "The remaining notes are on the crystal's structure and ground state.", "The crystal's relaxation moved far from the starting structure."]}, "run_times": {"this_property": ["Our DFT code, r²SCAN single point with density of states, 2 runs (15 atoms, 75 k-points, 847-point k-mesh for the density of states): 67 to 75 s each on 16 vCPUs (AMD EPYC).", "Of these, the runs added for the analysis of the shells (methods run: r²SCAN) used 18 vCPU-minutes.", "Of these, the runs added for the analysis of the band edges (methods run: r²SCAN) used 20 vCPU-minutes.", "A calculation may also rest on runs that weren't added for it."]}}